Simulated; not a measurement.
{"material": "P6₃/mmc Mg(0001) on Pm-3m FeNi₃(111)", "family": "joints between two conductors", "design": {"substrate": "FeNi3", "film": "Mg", "fit": 1}, "method": "One abrupt interface between two stoichiometric slabs in vacuum, at 0 K, with the film strained to the substrate. Indices are on the axes of each space group's standard setting. Each crystal was relaxed beforehand in r²SCAN+rVV10 in VASP. The learned potential PET-MAD ranked its faces and endings, and with D3 chose the arrangement, and but for magnetic metals and some other magnets set the film's thinning and inner displacements and each slab's far face, which DFT holds as they are. r²SCAN+rVV10 in our DFT code (PAW, 480 eV, dipole correction) relaxed up to 6 Å on each side of the interface, and the same atoms of each slab alone, for up to three pairs of endings. The values are those of the pair with the highest work of separation less the cost of its two cuts, which is the potential's less what the bare slabs gain in DFT.", "check_against_measurements": {"summary": "The works were compared with published values for 30 pairs. The 6 pairs of solid elements, whose values rest on estimated surface energies, were 0.27 J/m² off (root mean square), but the 24 of a metal on a carbide, nitride or boride, mostly measured as liquid drops and then raised by 28% (the median by which the solid metals' calculated surface energies exceed their liquids' measured surface tensions), were 1.3 J/m² too high on average, and their differences hardly beat predicting none (1.15 against 1.26 J/m²). The work functions of 41 faces, nearly all of elements, were 0.31 eV off, and 0.11 eV too low on average. Works between other compounds, and the distance, are unchecked. About a fifth of the library was added after this comparison: most of its magnets, ordered alloys and semimetals, every crystal of over 24 atoms, and those with Pr, Nd or a noble gas.", "properties": {"work of separation": {"bar": "missed, with an error in a change of 1.18 J/m², against a bar of 0.45 and 1.44 for predicting no change", "least_change_taken_as_resolved": "1.45 J/m²"}, "contact potential": {"bar": "missed, with an error in a change of 0.41 eV, against a bar of 0.30 and 0.82 for predicting no change", "least_change_taken_as_resolved": "0.45 eV"}}}, "warnings": ["Nothing tests how far the two crystals would react in time, or whether this interface could be grown. Other faces, endings or oxygen contents can give very different values."], "substrate": {"formula": "FeNi3", "space_group": "Pm-3m", "lattice_lengths_A": [3.505, 3.505, 3.505], "face": "(111)", "cells_in_the_ending": 1, "outer_planes_before_relaxing": "FeNi₃, FeNi₃ at 2.0 Å", "on_the_relaxed_bare_face": "each element's outermost atom lies at a depth of 0.0 Å for Fe and 0.0 Å for Ni", "bare_work_function_eV": 5.13}, "film": {"formula": "Mg", "space_group": "P6_3/mmc", "lattice_lengths_A": [3.142, 3.142, 5.236], "face": "(0001)", "cells_in_the_ending": 1, "outer_planes_before_relaxing": "Mg, Mg at 2.6 Å", "note": "The lattice lengths are the unstrained crystal's, and the bare levels the strained film's.", "bare_work_function_eV": 3.88}, "fit": "7 cells of Mg(0001) on 3 of FeNi₃(111), with [5-4-10] along [1-21], in 63.8 Å² and 107 atoms; the film is strained by +3.3% and +3.3% in the plane and −1.5% along its normal", "values": {"work_of_separation_J_per_m2": 2.74, "shortest_distance_across_A": 2.47, "contact_potential_eV": -1.25}, "standard_errors": {}, "definitions": {"work_of_separation_J_per_m2": "The energy to part the interface into two relaxed slabs, with the film still strained.", "shortest_distance_across_A": "The shortest distance between an atom of the substrate and one of the film.", "contact_potential_eV": "The film's work function less the substrate's, on the bare faces that join."}, "search": ["the learned potential PET-MAD, with D3's dispersion, relaxed 32 placings, and has a work of separation of 3.02 J/m² for this one", "FeNi₃ ends, before relaxing and in one cell of its face, in FeNi₃, FeNi₃ at 2.0 Å", "Mg ends, before relaxing and in one cell of its face, in Mg, Mg at 2.6 Å", "the potential has no spin, and was given Cr in place of Fe", "in the search, ferromagnetic FeNi₃ kept its bulk's structure throughout"], "other_endings": [], "bonding": "shortest distance across 2.47 Å (Mg–Ni, the film's atom first); contacts within 1.17 times their covalent radii and 0.7 Å of both atoms' shortest: Mg–Ni 21.9 per nm² at 2.47–3.04 Å, Mg–Fe 11.0 per nm² at 2.57–3.11 Å", "structure": {"cell_A": [[0.0, 8.584, 0.0], [-7.434, -4.292, 0.0], [0.0, 0.0, 35.84]], "symbols": "Fe Ni Ni Ni Fe Ni Ni Ni Fe Ni Ni Ni Fe Ni Ni Ni Fe Ni Ni Ni Fe Ni Ni Ni Fe Ni Ni Ni Fe Ni Ni Ni Fe Ni Ni Ni Fe Ni Ni Ni Fe Ni Ni Ni Fe Ni Ni Ni Fe Ni Ni Ni Fe Ni Ni Ni Fe Ni Ni Ni Fe Ni Ni Ni Fe Ni Ni Ni Fe Ni Ni Ni Mg Mg Mg Mg Mg Mg Mg Mg Mg Mg Mg Mg Mg Mg Mg Mg Mg Mg Mg Mg Mg Mg Mg Mg Mg Mg Mg Mg Mg Mg Mg Mg Mg Mg Mg", "substrate_atoms": 72, "positions_from_the_learned_potential_A": [[-2.48, 1.43, 6.61], [-6.2, 3.58, 6.61], [-4.96, 1.43, 6.61], [-3.72, 3.58, 6.61], [-4.96, 2.86, 8.63], [-1.24, 0.72, 8.63], [-2.48, 2.86, 8.63], [-3.72, 0.72, 8.63], [-4.96, 0.0, 10.66], [-3.72, 2.15, 10.66], [-2.48, 0.0, 10.66], [-6.2, 2.15, 10.66], [-2.48, 1.43, 12.68], [-6.2, 3.58, 12.68], [-4.96, 1.43, 12.68], [-3.72, 3.58, 12.68], [-4.96, 2.86, 14.7], [-1.24, 0.72, 14.7], [-2.48, 2.86, 14.7], [-3.72, 0.72, 14.7], [-4.96, 0.0, 16.73], [-3.72, 2.15, 16.73], [-4.96, 4.29, 16.73], [-6.2, 2.15, 16.73], [-4.96, -2.86, 6.61], [-1.24, 3.58, 6.61], [-0.0, 1.43, 6.61], [-6.2, -0.72, 6.61], [-7.43, -1.43, 8.63], [-3.72, 5.01, 8.63], [-4.96, -1.43, 8.63], [-6.2, -3.58, 8.63], [0.0, 0.0, 10.66], [-6.2, -2.15, 10.66], [-4.96, 4.29, 10.66], [-1.24, 2.15, 10.66], [-4.96, -2.86, 12.68], [-1.24, 3.58, 12.68], [-0.0, 1.43, 12.68], [-6.2, -0.72, 12.68], [-0.0, 2.86, 14.7], [-3.72, 5.01, 14.7], [-4.96, -1.43, 14.7], [-6.2, -3.58, 14.7], [0.0, 0.0, 16.73], [-6.2, -2.15, 16.73], [0.0, 4.29, 16.73], [-1.24, 2.15, 16.73], [-0.0, 5.72, 6.61], [-3.72, -0.72, 6.61], [-2.48, 5.72, 6.61], [-1.24, -0.72, 6.61], [-2.48, 7.15, 8.63], [-6.2, 0.72, 8.63], [-7.43, 2.86, 8.63], [-1.24, 5.01, 8.63], [-2.48, 4.29, 10.66], [-1.24, 6.44, 10.66], [0.0, 4.29, 10.66], [-3.72, -2.15, 10.66], [0.0, 5.72, 12.68], [-3.72, -0.72, 12.68], [-2.48, 5.72, 12.68], [-1.24, -0.72, 12.68], [-2.48, 7.15, 14.7], [-6.2, 0.72, 14.7], [-0.0, 7.15, 14.7], [-1.24, 5.01, 14.7], [-2.48, 4.29, 16.73], [-1.24, 6.44, 16.73], [-2.48, 0.0, 16.73], [-3.72, -2.15, 16.73], [-3.36, -0.37, 29.23], [-4.78, -1.6, 26.65], [-3.36, -0.37, 24.08], [-4.8, -1.61, 21.53], [-3.38, -0.48, 18.98], [-0.18, 0.25, 29.23], [-1.59, 7.6, 26.65], [-0.18, 0.25, 24.08], [-1.62, 7.57, 21.56], [-0.29, 0.36, 19.19], [-1.24, 5.76, 29.23], [-2.65, 4.54, 26.65], [-1.24, 5.77, 24.08], [-2.67, 4.54, 21.53], [-1.17, 5.68, 19.01], [-4.43, 5.15, 29.23], [-5.84, 3.92, 26.65], [-4.43, 5.15, 24.08], [-5.83, 3.92, 21.54], [-4.43, 5.19, 18.96], [-5.49, 2.09, 29.23], [-6.9, 0.86, 26.65], [-5.49, 2.09, 24.08], [-6.88, 0.87, 21.54], [-5.37, 2.13, 18.97], [-6.55, -0.98, 29.23], [-0.53, 2.08, 26.65], [-6.55, -0.98, 24.08], [-0.54, 2.15, 21.57], [-6.57, -0.97, 18.95], [-2.3, 2.7, 29.23], [-3.71, 1.47, 26.65], [-2.3, 2.7, 24.08], [-3.69, 1.45, 21.53], [-2.33, 2.7, 18.98]], "relaxed_positions_A": [[-2.48, 1.43, 6.61], [-6.2, 3.58, 6.61], [-4.96, 1.43, 6.61], [-3.72, 3.58, 6.61], [-4.96, 2.86, 8.63], [-1.24, 0.72, 8.63], [-2.48, 2.86, 8.63], [-3.72, 0.72, 8.63], [-4.96, 0.0, 10.66], [-3.72, 2.15, 10.66], [-2.48, 0.0, 10.66], [-6.2, 2.15, 10.66], [-2.49, 1.44, 12.67], [-6.19, 3.58, 12.66], [-4.96, 1.43, 12.68], [-3.71, 3.58, 12.69], [-4.95, 2.84, 14.74], [-1.25, 0.73, 14.66], [-2.48, 2.86, 14.74], [-3.72, 0.71, 14.71], [-4.99, 0.01, 16.73], [-3.73, 2.12, 16.79], [-4.98, 4.25, 16.7], [-6.26, 2.13, 16.63], [-4.96, -2.86, 6.61], [-1.24, 3.58, 6.61], [0.0, 1.43, 6.61], [-6.2, -0.72, 6.61], [-7.43, -1.43, 8.63], [-3.72, 5.01, 8.63], [-4.96, -1.43, 8.63], [-6.2, -3.58, 8.63], [0.0, 0.0, 10.66], [-6.2, -2.15, 10.66], [-4.96, 4.29, 10.66], [-1.24, 2.15, 10.66], [-4.95, -2.86, 12.67], [-1.24, 3.57, 12.7], [0.0, 1.44, 12.67], [-6.2, -0.73, 12.68], [0.01, 2.86, 14.78], [-3.72, 5.01, 14.72], [-4.96, -1.43, 14.72], [-6.18, -3.57, 14.66], [0.02, -0.02, 16.54], [-6.17, -2.2, 16.75], [-0.03, 4.32, 16.75], [-1.2, 2.12, 16.77], [0.0, 5.72, 6.61], [-3.72, -0.72, 6.61], [-2.48, 5.72, 6.61], [-1.24, -0.72, 6.61], [-2.48, 7.15, 8.63], [-6.2, 0.72, 8.63], [-7.43, 2.86, 8.63], [-1.24, 5.01, 8.63], [-2.48, 4.29, 10.66], [-1.24, 6.44, 10.66], [0.0, 4.29, 10.66], [-3.72, -2.15, 10.66], [-0.0, 5.71, 12.65], [-3.72, -0.71, 12.68], [-2.48, 5.72, 12.68], [-1.25, -0.71, 12.66], [-2.5, 7.17, 14.73], [-6.21, 0.7, 14.68], [-0.01, 7.14, 14.61], [-1.25, 5.0, 14.7], [-2.5, 4.31, 16.76], [-1.24, 6.49, 16.63], [-2.43, 0.04, 16.7], [-3.71, -2.12, 16.77], [-3.37, -0.36, 29.26], [-4.78, -1.59, 26.68], [-3.37, -0.36, 24.11], [-4.79, -1.59, 21.57], [-3.37, -0.44, 18.99], [-0.19, 0.26, 29.26], [-1.6, 7.61, 26.68], [-0.19, 0.26, 24.11], [-1.6, 7.59, 21.56], [-0.28, 0.35, 19.06], [-1.25, 5.77, 29.26], [-2.66, 4.55, 26.68], [-1.25, 5.78, 24.11], [-2.66, 4.54, 21.55], [-1.2, 5.7, 18.98], [-4.43, 5.16, 29.26], [-5.85, 3.93, 26.68], [-4.43, 5.16, 24.11], [-5.83, 3.93, 21.54], [-4.44, 5.21, 18.96], [-5.5, 2.1, 29.26], [-6.91, 0.87, 26.68], [-5.5, 2.1, 24.11], [-6.87, 0.87, 21.56], [-5.41, 2.14, 18.95], [-6.56, -0.97, 29.26], [-0.54, 2.09, 26.68], [-6.56, -0.97, 24.11], [-0.53, 2.12, 21.59], [-6.61, -0.98, 18.98], [-2.31, 2.71, 29.26], [-3.72, 1.48, 26.68], [-2.31, 2.71, 24.11], [-3.71, 1.46, 21.57], [-2.35, 2.69, 19.01]], "largest_force_eV_per_A": 0.051}, "run_times": ["structure search with the learned potential PET-MAD and D3 (107 atoms): 76 s on 16 vCPUs (AMD EPYC).", "r²SCAN+rVV10 relaxation of a slab in our DFT code, 3 runs (35 to 107 atoms): 51 to 1,114 s each on 16 vCPUs (Intel Xeon).", "r²SCAN+rVV10 single point of a slab in our DFT code, 3 runs (35 to 107 atoms): 56 to 724 s each on 16 vCPUs (AMD EPYC, Intel Xeon)."]}